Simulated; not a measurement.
{"formula": "RbSnP", "space_group": "P6_3mc", "property": "orbital make-up of the electronic states", "method": {"name": "r²SCAN+rVV10, with Löwdin's projections of the states", "program": "our DFT code", "known_error": "In our tests on 61 crystals, our DFT code and VASP agreed within 0.05 eV on a centre and 1 point on a share nine times in ten, but another choice of orbitals often changes a share by 10 to 60% of itself, and typically moves a centre by 0.1 eV, or by 0.3 for an early metal's d and 0.7 for a metal's p."}, "notes": ["Our DFT code projects the states on free atoms' orbitals, made orthogonal by Löwdin's method, and our own script averages over energy, so counts and shares are approximate.", "A shell's centre is the mean energy of the middle 80% of its filled states, over all its element's atoms, and its marks are the means around their 10% and 90% points. Its count includes its share of the bonds, so a formally empty shell has one too.", "Energies are from the valence-band top, and states are counted down to −17 eV. A shell may have gaps between its marks, so its centre is a mean and needn't be a level. Weight in a distant band can pull a mark far out, and the centre too.", "The shares of the highest filled and the lowest empty state are means over any states that are degenerate with them. Those within 0.3 eV can differ, since a flatter band nearby can outweigh that state.", "The rest of the states lies in shells that aren't named, such as most elements' outer s, or in no orbital, as between the atoms. At the lowest empty state it is so large that the named shells are a poor description. Most metals' empty p shells aren't projected on, so their neighbours' counts and shares take in part of that weight.", "These states are calculated without spin–orbit coupling, which would split Rb 4p and Sn 5p."], "caution": "The crystal's structure or ground state is in some doubt; see the notes after the results.", "values": {"filled_shells": {"Rb 4p": {"electrons_per_atom": 6.0, "centre_eV": -12.23, "lower_mark_eV": -12.6, "upper_mark_eV": -11.9}, "Sn 5s": {"electrons_per_atom": 1.6, "centre_eV": -6.65, "lower_mark_eV": -11.0, "upper_mark_eV": -1.8}, "Sn 5p": {"electrons_per_atom": 2.4, "centre_eV": null, "lower_mark_eV": null, "upper_mark_eV": -0.9}, "P 3p": {"electrons_per_atom": 3.9, "centre_eV": -2.63, "lower_mark_eV": -6.3, "upper_mark_eV": -0.9}}, "shares_within_0.3_eV_of_the_valence_band_top_percent": {"P 3p": 56, "Sn 5p": 23, "Sn 5s": 10, "the rest": 11}, "shares_within_0.3_eV_of_the_conduction_band_bottom_percent": {"Sn 5p": 38, "P 3p": 19, "Sn 5s": 8, "the rest": 35}, "shares_of_the_highest_filled_state_percent": {"P 3p": 60, "Sn 5s": 16, "Sn 5p": 16, "the rest": 8}, "shares_of_the_lowest_empty_state_percent": {"Sn 5p": 26, "Sn 5s": 14, "the rest": 59}}, "structure": {"cell": {"a": 4.024, "c": 13.229}, "sites": [["Rb", "2b", "1/3", "2/3", 0], ["Sn", "2a", 0, 0, 0.2263], ["P", "2b", "1/3", "2/3", 0.3207]], "relaxed_in": "r²SCAN+rVV10", "starting_structure": "a calculated one, made by putting other elements into a structure from the Materials Project or the Crystallography Open Database and relaxing it with the learned potential PET-OMat"}, "ground_state": {"method": "r²SCAN+rVV10", "program": "our DFT code", "energy_above_hull_meV_per_atom": 0, "magnetic_order": "none"}, "notes_on_the_results": {"notes": ["Part of Sn 5p lies far down, among the s bands, which pull its lower mark down to −9.6 eV, and can pull its centre too, which comes out at −2.98 eV, so neither is given as a value.", "The highest energy at which Rb 4p holds most of the states is −11.95 eV, and the next band begins 0.15 eV above that.", "The remaining notes are on the crystal's structure and ground state.", "At its size, the gap in r²SCAN+rVV10 is typically 20 to 40% too narrow, by our tests, and can be under half the real one."]}, "run_times": {"this_property": ["Our DFT code, r²SCAN+rVV10 single point with density of states (6 atoms, 147 k-points, 1,280-point k-mesh for the density of states): 21 s on 16 vCPUs (Intel Xeon)."]}}